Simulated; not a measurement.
{"formula": "Rb2PbCr2O8", "space_group": "R-3m", "property": "Seebeck coefficient against doping and temperature", "of": {"carriers": "electrons"}, "method": {"name": "Boltzmann equation at a constant relaxation time, on HSE06's bands with spin–orbit coupling, as our own script fitted them to its levels and r²SCAN's", "program": "The DFT code and BoltzTraP2 26.3.1", "known_error": "In our only tests with gaps over 1 eV in r²SCAN, on three oxides and TiCoSb, whose gaps reach 2.2 eV, it fell short of all 14 measured coefficients, typically by a third."}, "notes": ["BoltzTraP2 interpolated the bands from 131 k-points that symmetry leaves distinct, and misses further points near the edges by about 2 meV.", "Each mass is that of one parabolic band with as many electrons and the same conductivity or Seebeck coefficient.", "While one sign of carrier conducts, the coefficient depends on how the relaxation time changes with energy, and not on its length. The second set of values has scattering in proportion to the density of states, which in doped crystals missed measurements by more, nearly always falling short, and sometimes had the wrong sign.", "The highest power factor is sought among the dopings of 10¹⁷ to 10²¹ per cm³ that give the coefficient the carriers' own sign, and leave the Fermi level within 0.5 eV of the gap.", "Doping only moves the Fermi level in the static crystal's bands, which is crude at 10²¹ per cm³. Phonon drag and polarons are left out, and whether the crystal can be so doped or so heated isn't calculated.", "The remaining notes are on the crystal's structure and ground state.", "In a chromate or an alkali metal's vanadate, the gap in r²SCAN can be too wide, as four were by 15 to 23% in our tests.", "With spin–orbit coupling a gap in r²SCAN is usually too narrow, so it needn't be nearer the real one than the gap without."], "caution": "Some of these results are doubtful; see the notes after them.", "structure": {"cell": {"a": 5.766, "c": 21.778}, "sites": [["Rb", "6c", 0, 0, 0.1979], ["Pb", "3a", 0, 0, 0], ["Cr", "6c", 0, 0, 0.3969], ["O", "6c", 0, 0, 0.3228], ["O", "18h", 0.1566, 0.8434, 0.5786]], "relaxed_in": "r²SCAN", "starting_structure": "a calculated one from the Materials Cloud three-dimensional crystals database, as copied in the data set Massive Atomic Diversity"}, "values": {"net_doping_per_cm3": [1e+18, 1e+19, 1e+20, 1e+21], "seebeck_coefficient_microvolt_per_K": {"300 K": [-602, -404, -208, -43], "600 K": [-665, -467, -269, -86], "900 K": [-705, -507, -309, -122]}, "seebeck_coefficient_with_scattering_by_density_of_states_microvolt_per_K": {"300 K": [-586, -388, -196, -32], "600 K": [-648, -450, -252, -56], "900 K": [-678, -479, -281, -80]}, "seebeck_coefficient_by_axis_microvolt_per_K": {"a": {"300 K": [-603, -404, -208, -43], "600 K": [-665, -467, -269, -86], "900 K": [-705, -507, -309, -122]}, "c": {"300 K": [-486, -286, -78, -111], "600 K": [-556, -358, -163, -168], "900 K": [-701, -505, -327, -316]}}, "conductivity_over_relaxation_time_1e18_per_ohm_m_s": {"300 K": [0.018, 0.17, 1.7, 15], "600 K": [0.016, 0.16, 1.6, 14], "900 K": [0.015, 0.15, 1.5, 13]}, "conductivity_over_relaxation_time_by_axis_1e18_per_ohm_m_s": {"a": {"300 K": [0.026, 0.26, 2.6, 23], "600 K": [0.024, 0.24, 2.4, 21], "900 K": [0.022, 0.22, 2.2, 19]}, "c": {"300 K": [0.00012, 0.0011, 0.0073, 0.0073], "600 K": [4.3e-05, 0.00042, 0.0033, 0.012], "900 K": [2.8e-05, 0.00028, 0.0025, 0.02]}}, "fermi_level_above_the_conduction_band_bottom_eV": {"300 K": [-0.12, -0.06, 0.0, 0.16], "600 K": [-0.29, -0.17, -0.05, 0.15], "900 K": [-0.48, -0.3, -0.11, 0.13]}, "conductivity_mass_in_electron_masses": {"300 K": [1.6, 1.6, 1.6, 1.9], "600 K": [1.7, 1.7, 1.7, 2.0], "900 K": [1.9, 1.9, 1.9, 2.2]}, "seebeck_mass_in_electron_masses": {"300 K": [2.3, 2.3, 2.2, 1.4], "600 K": [1.9, 1.9, 1.8, 1.5], "900 K": [1.7, 1.7, 1.7, 1.5]}, "highest_power_factor_over_relaxation_time_1e10_W_per_m_K2_s": {"300 K": 7.8, "600 K": 15, "900 K": 21}, "doping_at_that_power_factor_per_cm3": {"300 K": 2e+20, "600 K": 3e+20, "900 K": 5e+20}, "seebeck_coefficient_at_that_power_factor_microvolt_per_K": {"300 K": -169, "600 K": -172, "900 K": -171}, "gap_of_these_bands_eV": 3.42}, "ground_state": {"method": "r²SCAN", "program": "dft", "energy_above_hull_meV_per_atom": 0, "magnetic_order": "none"}, "notes_on_the_results": {"notes": ["The bands are r²SCAN's, corrected by a fit to HSE06's own levels at 35 k-points. Near the edges the fit misses a point that is left out of it by about 5 meV, on average.", "The bands have a gap of 3.42 eV, against a gap of 2.48 eV in r²SCAN with spin–orbit coupling.", "Within 0.3 eV of their bottom, the conduction bands have minima at the zone-boundary point k = (0, 0, 1.5) (one valley) and at the zone-boundary point k = (0, 0, 1.5) (one valley, 0.29 eV higher). Here k is in the reciprocal axes of the conventional cell. Valleys with a barrier of under 15 meV between them count as one.", "The values without an axis are for grains of all orientations side by side. It can conduct under 5% as well along c as it does at best, so the coefficient there is of little use."]}, "run_times": {"this_property": ["r²SCAN+SOC single point with band energies, 4 runs (13 atoms, 50 k-points): from 6 s (bands at 5 k-points) to 24 s (bands at 119 k-points) on 16 vCPUs (AMD EPYC), summing to 54 s.", "Gaussian-process model of a hybrid's correction to the bands, 3 runs: 1 s each on 4 vCPUs (Intel Xeon), summing to 3 s.", "HSE06+SOC single point with band energies, 2 runs (13 atoms, 25 k-points, light settings): 74 s (bands at 12 k-points) and 94 s (bands at 18 k-points) on 16 vCPUs (AMD EPYC).", "BoltzTraP2, band interpolation and Boltzmann transport (13 atoms, 11 bands, 131 irreducible k-points): 4 s on 4 vCPUs (Intel Xeon).", "BoltzTraP2, band interpolation and search for valleys (13 atoms, 11 bands, 131 irreducible k-points): 2 s on 4 vCPUs (Intel Xeon).", "Together these used 60 vCPU-minutes."]}}